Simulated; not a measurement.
{"formula": "Ba2IrO6", "space_group": "Fm-3m", "property": "magnetic ground state among collinear orders", "method": {"name": "r²SCAN", "program": "The DFT code, and the DFT code for spin–orbit coupling, in r²SCAN's locally collinear form", "known_error": "On oxides and halides that come out as metals without a U in our tests, it told rightly whether a magnet has a net moment or is an antiferromagnet in 25 of 44, and gave moments to 32 of 38 that have no magnetic order. Its competing phases and elements may have used one too. Put on one zero, their energies agreed within 0.13 meV per atom in nine of ten, but about one magnetic run in fifty ended in another state."}, "notes": ["The moments are spins alone, and a site's is that within a sphere whose radius is about 0.4 of its atom's shortest bond. That holds only a third to three quarters of a 4d or 5d ion's spin.", "The values with spin–orbit coupling rest on a further run, with no atom moved and the spins started along c. All the others leave it out.", "The polarisation is averaged over about 0.1 eV.", "Without a U, r²SCAN can turn an insulating oxide or halide with moments into a metal.", "The magnetic orders were compared without spin–orbit coupling, which is strong on Ir, and can change which is lowest.", "r²SCAN can give a metal moments that are too large, or that the real one lacks, and can choose the wrong order."], "caution": "Some of these results are doubtful; see the notes after them.", "values": {"magnetic_order": "ferromagnetic", "kind_of_order_is_decided_in_this_method": true, "net_moment_μB_per_formula_unit": 0.81, "magnetisation_T": 0.069, "site_moments_μB": {"Ir": 0.3, "O": 0.05}, "spin_polarisation_at_fermi_level_percent": 62, "with_spin_orbit": {"sizes_of_spin_moments_μB": {"Ir": 0.25}, "net_spin_moment_μB_per_formula_unit": 0.67}, "without_it_on_the_same_k_points": {"sizes_of_spin_moments_μB": {"Ir": 0.28}, "net_spin_moment_μB_per_formula_unit": 0.74}, "list_of_orders": [{"order": "parallel spins", "energy_meV_per_magnetic_atom": 0}, {"order": "spins opposed in 2/3 of the Ir–Ir pairs at 5.78 Å", "energy_meV_per_magnetic_atom": 3.2}, {"order": "spins opposed in half of the Ir–Ir pairs at 5.78 Å", "energy_meV_per_magnetic_atom": 3.3}, {"order": "no moments", "energy_meV_per_magnetic_atom": 22}]}, "structure": {"cell": {"a": 8.176}, "sites": [["Ba", "8c", 0.25, 0.25, 0.25], ["Ir", "4a", 0, 0, 0], ["O", "24e", 0.2281, 0, 0]], "relaxed_in": "r²SCAN", "starting_structure": "a calculated one, made by putting other elements into a structure from the Materials Project or the Crystallography Open Database and relaxing it with the learned potential PET-OMat"}, "ground_state": {"method": "r²SCAN", "program": "The DFT code, and the DFT code for spin–orbit coupling, in r²SCAN's locally collinear form", "energy_above_hull_meV_per_atom": 93}, "notes_on_the_results": {"notes": ["By their coarse meshes of k-points, the list's energies can be several meV off.", "Another structure of this formula, one from Alexandria in space group P6_3mc, lies 20 meV per atom below the crystal.", "This is the lowest state found from eight collinear starts. The list's distances and energies, per Ir, are from rougher runs with fewer k-points, on the structure relaxed from parallel spins. With the full k-points, and relaxed only where that promised a gain, the best other state lies 11.3 meV per Ir higher.", "It isn't a half-metal: the minority spin has a gap of 0.61 eV, but the Fermi level lies 0.21 eV above it.", "With spin–orbit coupling, Ir's spin density can point many ways within each atom, and r²SCAN has no unique form for that. The run with it takes the locally collinear form, which follows the spin's direction at each point. The gap and Ir's spin can depend strongly on that choice, and on the code. The projected form, which is the DFT code's default and takes only the spin along one axis, tends to give narrower gaps, and the multicollinear form wider ones. None is known to be the most accurate.", "The integral of the spin density's size, whatever its direction, is 0.71 μB per formula unit with the coupling and 0.77 without it."]}}